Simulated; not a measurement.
{"formula": "ScCo3Si2", "space_group": "C2/m", "property": "orbital make-up of the electronic states", "method": {"name": "r²SCAN, with Löwdin's projections of the states", "program": "our DFT code", "known_error": "In our tests on 61 crystals, our DFT code and VASP agreed within 0.05 eV on a centre and 1 point on a share nine times in ten, but another choice of orbitals often changes a share by 10 to 60% of itself, and typically moves a centre by 0.1 eV, or by 0.3 for an early metal's d and 0.7 for a metal's p."}, "notes": ["Our DFT code projects the states on free atoms' orbitals, made orthogonal by Löwdin's method, and our own script averages over energy, so counts and shares are approximate.", "A shell's centre is the mean energy of the middle 80% of its filled states, over all its element's atoms, and its marks are the means around their 10% and 90% points. Its count includes its share of the bonds, so a formally empty shell has one too.", "Energies are from the Fermi level, and states are counted down to −12 eV, or −17 for Sc 3d and Si 3p. A shell may have gaps between its marks, so its centre is a mean and needn't be a level. Weight in a distant band can pull a mark far out, and the centre too.", "Densities of states are of both spins, and are converged to about 5%, except beside narrow peaks and in dips. Those at the Fermi level are averaged over about 0.1 eV, so beside a steep edge they take in its tail.", "The rest of the states lies in shells that aren't named, such as most elements' outer s, or in no orbital, as between the atoms. Most metals' empty p shells aren't projected on, so their neighbours' counts and shares take in part of that weight.", "The d shell of Sc is wide enough to take in part of the neighbours' states, so its weight in the filled states and at the Fermi level can be too high.", "The remaining notes are on the crystal's structure and ground state.", "r²SCAN puts the magnetic metals Cr, Fe and Co too low in energy beside many of their compounds, so one that has been made can seem unstable, most of all where that element is among its competing phases.", "r²SCAN can give a metal moments that are too large, or that the real one lacks, and can choose the wrong order."], "caution": "The crystal's structure or ground state is in some doubt; see the notes after the results.", "values": {"filled_shells": {"Sc 3d": {"electrons_per_atom": 1.9, "centre_eV": -2.27, "lower_mark_eV": -6.4, "upper_mark_eV": -0.4}, "Co 3d": {"electrons_per_atom": 8.0, "centre_eV": -1.99, "lower_mark_eV": -4.0, "upper_mark_eV": -0.6}, "Si 3p": {"electrons_per_atom": 3.1, "centre_eV": -3.82, "lower_mark_eV": -6.4, "upper_mark_eV": -1.2}}, "states_at_the_fermi_level_per_eV_per_atom": 0.42, "mean_states_per_eV_per_atom_in_ranges_from_the_fermi_level": {"−1.5 to 0 eV": 1.23, "−0.3 to 0 eV": 0.58, "0 to 0.3 eV": 0.45, "0 to 1.5 eV": 0.56}, "shares_at_the_fermi_level_percent": {"Co 3d": 62, "Sc 3d": 15, "Si 3p": 14, "the rest": 9}, "states_at_the_fermi_level_per_eV_per_atom_of_its_element": {"Sc 3d": 0.39, "Co 3d": 0.52, "Si 3p": 0.18}}, "structure": {"cell": {"a": 14.831, "b": 3.697, "c": 8.867, "beta": 108.22}, "sites": [["Sc", "2a", 0, 0, 0], ["Sc", "4i", 0.1578, 0, 0.6983], ["Co", "2d", 0, 0.5, 0.5], ["Co", "4i", 0.0442, 0, 0.3338], ["Co", "4i", 0.2131, 0, 0.395], ["Co", "4i", 0.3201, 0, 0.0255], ["Co", "4i", 0.3786, 0, 0.807], ["Si", "4i", 0.2005, 0, 0.136], ["Si", "4i", 0.3613, 0, 0.5484], ["Si", "4i", 0.4641, 0, 0.2218]], "relaxed_in": "r²SCAN", "starting_structure": "a calculated one from the Alexandria database"}, "ground_state": {"method": "r²SCAN", "program": "our DFT code", "energy_above_hull_meV_per_atom": 52, "magnetic_order": "ferrimagnetic", "kind_of_order_is_decided_in_this_method": false}, "notes_on_the_results": {"notes": ["Within 1.5 eV of the Fermi level the density of states, per eV and atom and averaged over about 0.1 eV, is highest (1.60) at −0.95 eV. Within 1.5 eV of the Fermi level it is lowest (0.42) at +1.40 eV.", "The remaining notes are on the crystal's structure and ground state.", "Another structure of this formula, one from OQMD in space group P6/mmm, lies 20 meV per atom below the crystal.", "The magnetic order is undecided, since the lowest states are too close to rank with confidence."]}, "run_times": {"this_property": ["Our DFT code, r²SCAN single point with density of states (18 atoms, 500 k-points, 2,592-point k-mesh for the density of states, spin-polarised): 9.2 min on 16 vCPUs (Intel Xeon)."]}}